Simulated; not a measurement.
{"series": "Ions by the loss of Cl from WHₙCl3, in the gas", "what_changes": "the number of H ligands, n", "about": "These values are gathered from the members' own records, and the series may have further members that aren't given here. A pair of members is compared in the methods that have both. The methods disagree on it if two put it in opposite orders, each by more than any stated margin, and it's otherwise too close to tell if one is within that margin. Signs are counted likewise. A percentage is null where the mean size is within the margin. Agreement between methods doesn't show that they're right.", "quantities": [{"quantity": "the threshold at 0 K of dissociative attachment, with the electron on what is lost, in eV", "methods_and_checks": ["A threshold is the least energy that an electron has to bring for the parts at rest, with no barrier or resonance calculated, and a negative one means that the step gives out energy. Single points in PySCF, in a triple-zeta basis with diffuse functions (quadruple zeta for CCSD(T)), on ωB97X-D3(BJ) structures, with a shared spin–orbit shift and, unless the value is vertical, zero-point energy. A member may never have been made. Each ion has the lowest form that any start reached. Other isomers weren't searched for, and may lie lower. Thresholds of attachment aren't checked against measurements."], "members": [{"member": "e⁻ + WCl3 → WCl2 + Cl⁻", "note": "The triplet of WCl2 lies too close to its quintet to be sure of its spin.", "ωB97M-V": 0.87, "PBE0-D3(BJ)": 0.92, "r²SCAN-D4": 0.95, "B2GP-PLYP-D3(BJ)": 0.99, "CCSD(T)": 0.85}, {"member": "e⁻ + WHCl3 → WHCl2 + Cl⁻", "ωB97M-V": 0.69, "PBE0-D3(BJ)": 0.76, "r²SCAN-D4": 0.87, "B2GP-PLYP-D3(BJ)": 0.85, "CCSD(T)": 0.7}, {"member": "e⁻ + WH2Cl3 → WH2Cl2 + Cl⁻", "note": "WH2Cl3 keeps 1 imaginary mode, of up to 92i cm⁻¹, which pushing the atoms that way didn't remove.", "ωB97M-V": -0.1, "PBE0-D3(BJ)": 0.08, "r²SCAN-D4": 0.12, "B2GP-PLYP-D3(BJ)": 0.13, "CCSD(T)": 0.04}], "agreement": {"margin": 0.05, "all methods": {"on_each_member's_sign": {"agree": 2, "disagree": 1}, "on_each_pair's_order": {"agree": 3, "disagree": 0}}, "PBE0-D3(BJ) against ωB97M-V": {"on_each_member's_sign": {"agree": 2, "disagree": 1}, "on_each_pair's_order": {"agree": 3, "disagree": 0}, "mean_difference": 0.1, "mean_absolute_difference_as_percent_of_the_mean_size": 18.1, "mean_absolute_difference_in_changes_between_members_as_percent_of_their_mean_size": 13.4}, "r²SCAN-D4 against ωB97M-V": {"on_each_member's_sign": {"agree": 2, "disagree": 1}, "on_each_pair's_order": {"agree": 3, "disagree": 0}, "mean_difference": 0.16, "mean_absolute_difference_as_percent_of_the_mean_size": 28.9, "mean_absolute_difference_in_changes_between_members_as_percent_of_their_mean_size": 14.4}, "B2GP-PLYP-D3(BJ) against ωB97M-V": {"on_each_member's_sign": {"agree": 2, "disagree": 1}, "on_each_pair's_order": {"agree": 3, "disagree": 0}, "mean_difference": 0.17, "mean_absolute_difference_as_percent_of_the_mean_size": 30.7, "mean_absolute_difference_in_changes_between_members_as_percent_of_their_mean_size": 11.3}, "CCSD(T) against ωB97M-V": {"on_each_member's_sign": {"agree": 2, "disagree": 0, "too_close_to_tell": 1}, "on_each_pair's_order": {"agree": 3, "disagree": 0}, "mean_difference": 0.0433, "mean_absolute_difference_as_percent_of_the_mean_size": 10.2, "mean_absolute_difference_in_changes_between_members_as_percent_of_their_mean_size": 16.5}}}, {"quantity": "the threshold at 0 K of dissociative ionisation, in eV", "methods_and_checks": ["A threshold is the least energy that an electron has to bring for the parts at rest, with no barrier or resonance calculated, and a negative one means that the step gives out energy. Single points in PySCF, in a triple-zeta basis with diffuse functions (quadruple zeta for CCSD(T)), on ωB97X-D3(BJ) structures, with a shared spin–orbit shift and, unless the value is vertical, zero-point energy. A member may never have been made. Each ion has the lowest form that any start reached. Other isomers weren't searched for, and may lie lower. The check that follows covers only the members that are marked as within it. On 16 measured thresholds of dissociative ionisation (of halomethanes, three hydrides and three carbonyls), ωB97M-V is off by a mean of 0.25 eV (2.1%), which passes the limit of 3% that was set beforehand, as do its trends."], "members": [{"member": "e⁻ + WCl3 → WCl2⁺ + Cl + 2 e⁻", "ωB97M-V": 12.5, "PBE0-D3(BJ)": 12.45, "r²SCAN-D4": 12.44, "B2GP-PLYP-D3(BJ)": 12.41, "CCSD(T)": 12.35}, {"member": "e⁻ + WHCl3 → WHCl2⁺ + Cl + 2 e⁻", "ωB97M-V": 12.44, "PBE0-D3(BJ)": 12.41, "r²SCAN-D4": 12.44, "B2GP-PLYP-D3(BJ)": 12.39, "CCSD(T)": 12.33}, {"member": "e⁻ + WH2Cl3 → WH2Cl2⁺ + Cl + 2 e⁻", "note": "WH2Cl3 keeps 1 imaginary mode, of up to 92i cm⁻¹, which pushing the atoms that way didn't remove.", "ωB97M-V": 11.72, "PBE0-D3(BJ)": 11.79, "r²SCAN-D4": 11.8, "B2GP-PLYP-D3(BJ)": 11.72, "CCSD(T)": 11.71}], "agreement": {"margin": 0.05, "all methods": {"on_each_member's_sign": {"agree": 3, "disagree": 0}, "on_each_pair's_order": {"agree": 2, "disagree": 0, "too_close_to_tell": 1}}, "PBE0-D3(BJ) against ωB97M-V": {"on_each_member's_sign": {"agree": 3, "disagree": 0}, "on_each_pair's_order": {"agree": 2, "disagree": 0, "too_close_to_tell": 1}, "mean_difference": -0.00333, "mean_absolute_difference_as_percent_of_the_mean_size": 0.4, "mean_absolute_difference_in_changes_between_members_as_percent_of_their_mean_size": 15.4}, "r²SCAN-D4 against ωB97M-V": {"on_each_member's_sign": {"agree": 3, "disagree": 0}, "on_each_pair's_order": {"agree": 2, "disagree": 0, "too_close_to_tell": 1}, "mean_difference": 0.00667, "mean_absolute_difference_as_percent_of_the_mean_size": 0.4, "mean_absolute_difference_in_changes_between_members_as_percent_of_their_mean_size": 17.9}, "B2GP-PLYP-D3(BJ) against ωB97M-V": {"on_each_member's_sign": {"agree": 3, "disagree": 0}, "on_each_pair's_order": {"agree": 2, "disagree": 0, "too_close_to_tell": 1}, "mean_difference": -0.0467, "mean_absolute_difference_as_percent_of_the_mean_size": 0.4, "mean_absolute_difference_in_changes_between_members_as_percent_of_their_mean_size": 11.5}, "CCSD(T) against ωB97M-V": {"on_each_member's_sign": {"agree": 3, "disagree": 0}, "on_each_pair's_order": {"agree": 2, "disagree": 0, "too_close_to_tell": 1}, "mean_difference": -0.09, "mean_absolute_difference_as_percent_of_the_mean_size": 0.7, "mean_absolute_difference_in_changes_between_members_as_percent_of_their_mean_size": 17.9}}}, {"quantity": "the threshold at 0 K of dissociative attachment, with the electron on what remains, in eV", "methods_and_checks": ["A threshold is the least energy that an electron has to bring for the parts at rest, with no barrier or resonance calculated, and a negative one means that the step gives out energy. Single points in PySCF, in a triple-zeta basis with diffuse functions (quadruple zeta for CCSD(T)), on ωB97X-D3(BJ) structures, with a shared spin–orbit shift and, unless the value is vertical, zero-point energy. A member may never have been made. Each ion has the lowest form that any start reached. Other isomers weren't searched for, and may lie lower. Thresholds of attachment aren't checked against measurements."], "members": [{"member": "e⁻ + WCl3 → WCl2⁻ + Cl", "note": "The methods disagree on the spin of WCl2⁻: the sextet is lower in PBE0-D3(BJ) and r²SCAN-D4, by up to 0.41 eV. The relaxed WCl2⁻ is taken as the quartet in every method.", "ωB97M-V": 2.31, "PBE0-D3(BJ)": 2.66, "r²SCAN-D4": 2.87, "B2GP-PLYP-D3(BJ)": 2.47, "CCSD(T)": 2.31}, {"member": "e⁻ + WHCl3 → WHCl2⁻ + Cl", "ωB97M-V": 2.49, "PBE0-D3(BJ)": 2.51, "r²SCAN-D4": 2.69, "B2GP-PLYP-D3(BJ)": 2.65, "CCSD(T)": 2.41}, {"member": "e⁻ + WH2Cl3 → WH2Cl2⁻ + Cl", "note": "WH2Cl3 keeps 1 imaginary mode, of up to 92i cm⁻¹, which pushing the atoms that way didn't remove.", "ωB97M-V": 1.67, "PBE0-D3(BJ)": 1.85, "r²SCAN-D4": 2.02, "B2GP-PLYP-D3(BJ)": 1.94, "CCSD(T)": 1.73}], "agreement": {"margin": 0.05, "all methods": {"on_each_member's_sign": {"agree": 3, "disagree": 0}, "on_each_pair's_order": {"agree": 2, "disagree": 1}}, "PBE0-D3(BJ) against ωB97M-V": {"on_each_member's_sign": {"agree": 3, "disagree": 0}, "on_each_pair's_order": {"agree": 2, "disagree": 1}, "mean_difference": 0.183, "mean_absolute_difference_as_percent_of_the_mean_size": 8.5, "mean_absolute_difference_in_changes_between_members_as_percent_of_their_mean_size": 40.2}, "r²SCAN-D4 against ωB97M-V": {"on_each_member's_sign": {"agree": 3, "disagree": 0}, "on_each_pair's_order": {"agree": 2, "disagree": 1}, "mean_difference": 0.37, "mean_absolute_difference_as_percent_of_the_mean_size": 17.2, "mean_absolute_difference_in_changes_between_members_as_percent_of_their_mean_size": 43.9}, "B2GP-PLYP-D3(BJ) against ωB97M-V": {"on_each_member's_sign": {"agree": 3, "disagree": 0}, "on_each_pair's_order": {"agree": 3, "disagree": 0}, "mean_difference": 0.197, "mean_absolute_difference_as_percent_of_the_mean_size": 9.1, "mean_absolute_difference_in_changes_between_members_as_percent_of_their_mean_size": 13.4}, "CCSD(T) against ωB97M-V": {"on_each_member's_sign": {"agree": 3, "disagree": 0}, "on_each_pair's_order": {"agree": 3, "disagree": 0}, "mean_difference": -0.00667, "mean_absolute_difference_as_percent_of_the_mean_size": 2.2, "mean_absolute_difference_in_changes_between_members_as_percent_of_their_mean_size": 17.1}}}]}